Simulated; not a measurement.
{"material": "amorphous Zn₀.₈Ta₀.₂O₁.₃ on monolayer WS₂", "family": "amorphous insulators on monolayer channels", "design": {"channel": "WS2", "host": "Zn", "guest": "Ta", "share": 0.2, "nitrogen": 0}, "what": "one periodic stack of amorphous Zn₀.₈Ta₀.₂O₁.₃ and monolayer WS₂, with two interfaces", "formula": "Ta12W12Zn48H8O82S24", "method": "A stack is periodic, with one perfect trigonal prismatic sheet of 12 formula units between the two faces of a film of the insulator. The film was melted and quenched alone by the learned potential PET-MAD, with every mass set to 25 u, and four hydrogens on each face, which extra anions balance (two H₂O in an oxide). Restraints kept it within 21 Å, the anions apart, and each hydrogen on an anion near its face. That potential, with D3's dispersion, laid the sheet on the film and set the stack's height. Then r²SCAN+rVV10 relaxed its atoms for up to about eight steps at Γ, and r²SCAN at one other k-point lined up the sheet and the film's middle by the potentials at their atoms. The insulator's edges are medians over 6 cells of the glass alone, which PET-MAD quenched and r²SCAN relaxed. They are from PBE0 with 1/ε∞ of exact exchange, in one snapshot of PET-MAD's zero-point and 300 K vibrations. The sheet is cut from the 2H crystal, as r²SCAN+rVV10 relaxes that. Its edges are the free sheet's in HSE06, each moved as spin–orbit coupling moves r²SCAN's. The code is our DFT code, but for the crystal, the spin–orbit shifts and the glass's ε∞, which are VASP's.", "check_against_measurements": {"summary": "This method failed its check, against 20 barriers for holes by photoemission on MoS₂ and WS₂ of one or more layers. A change of insulator was 1.31 eV off (root mean square), where 0.5 was allowed and predicting no change gives 1.28. The values were 1.0 eV off, and the worst, one each of TiO₂ and ZnO, 2.5 eV. Three changes of channel on silica were 0.95 eV off, against 0.57. Six conduction edges by internal photoemission were from 0.4 eV too low to 1.4 eV too high. These figures are from before hydrogen was tethered to the anions in the melt. The channel's gap, which the barrier for electrons subtracts, is unchecked, as are the density, the permittivity and the bonds.", "properties": {}}, "caveats": ["The barriers rest on the dipoles of the film's faces, which the potential and the assumed amount of hydrogen set, and the standard errors leave that out. The potential feels no long-range field, and nothing keeps a film unpolarised. So a stack's barriers are for the film's middle, between faces whose own can differ by 2 eV. An insulator that is grown on a sheet may meet it quite differently, and its screening of the sheet's gap isn't included.", "A stack has a gap if r²SCAN gives it over 0.3 eV at its one k-point. The others are averaged in, and the mean is unsound if they are the majority.", "By our own rule, a cell is partly crystallised if its cations' strongest Bragg peak is over half a perfect crystal's. Glassy ones have 0.15 to 0.4 of it, and some lie between.", "The hybrid's gaps of these glasses can miss those of real films by about 2 eV either way. Silica's is 9.9 eV against a measured 8.9 (Afanas'ev and Stesmans, 2000).", "The quick quench leaves defects in some films, such as molecules of water, or silicon with under four anions."], "this_stack": {"electron_barrier_ev": 0.706, "hole_barrier_ev": 1.471, "r2scan_gap_at_one_k_point_ev": 2.322}, "mean_of_all_stacks": {"electron_barrier_ev": 0.797, "hole_barrier_ev": 1.379, "percent_with_a_gap": 100.0}, "partly_crystallised": false, "strongest_bragg_peak_of_the_cations": 0.218, "closest_pair_across_without_hydrogen": {"atoms": "S–Zn", "angstrom": 2.53}, "hydrogens_on_no_anion": 0, "quench_ps": 16.2, "structure_from_learned_potential": {"lattice_angstrom": [[10.97, 0.0, 0.0], [-5.485, 9.5, 0.0], [0.0, 0.0, 26.374]], "sites_fractional": [["W", 0.1599, 0.6502, 0.0678], ["S", 0.8282, 0.3194, 0.0096], ["S", 0.8276, 0.3181, 0.1281], ["W", 0.3281, 0.9856, 0.0669], ["S", 0.9932, 0.6495, 0.009], ["S", 0.9959, 0.6537, 0.1275], ["W", 0.1608, 0.1522, 0.0673], ["S", 0.8279, 0.8184, 0.0081], ["S", 0.8291, 0.8188, 0.127], ["W", 0.3263, 0.4838, 0.0681], ["S", 0.9942, 0.1528, 0.0087], ["S", 0.995, 0.1513, 0.1274], ["W", 0.497, 0.8206, 0.0672], ["S", 0.1589, 0.4828, 0.0095], ["S", 0.1613, 0.4855, 0.1276], ["W", 0.4945, 0.3187, 0.0684], ["S", 0.1613, 0.9854, 0.0079], ["S", 0.1607, 0.9855, 0.1256], ["W", 0.6633, 0.6519, 0.0681], ["S", 0.3288, 0.3195, 0.0085], ["S", 0.3267, 0.3182, 0.127], ["W", 0.8283, 0.9852, 0.0678], ["S", 0.4954, 0.6512, 0.0101], ["S", 0.4951, 0.6527, 0.1266], ["W", 0.6612, 0.1516, 0.0683], ["S", 0.3275, 0.8173, 0.0081], ["S", 0.3294, 0.8177, 0.125], ["W", 0.8278, 0.4851, 0.0692], ["S", 0.4955, 0.1531, 0.0086], ["S", 0.4933, 0.1509, 0.127], ["W", 0.9943, 0.8181, 0.0672], ["S", 0.6626, 0.4846, 0.0096], ["S", 0.6602, 0.4855, 0.1284], ["W", 0.994, 0.3178, 0.0688], ["S", 0.663, 0.9873, 0.0085], ["S", 0.6614, 0.985, 0.1272], ["O", 0.8574, 0.6134, 0.563], ["O", 0.5952, 0.8385, 0.4884], ["Zn", 0.8983, 0.7472, 0.3856], ["Zn", 0.1664, 0.4647, 0.5528], ["O", 0.1411, 0.5027, 0.6194], ["Zn", 0.9079, 0.8636, 0.8808], ["O", 0.5566, 0.8682, 0.7736], ["Zn", 0.8126, 0.7256, 0.6707], ["O", 0.5929, 0.3821, 0.3971], ["O", 0.0236, 0.5769, 0.8796], ["O", 0.744, 0.7827, 0.8385], ["Zn", 0.7791, 0.7181, 0.5354], ["O", 0.5208, 0.0494, 0.3973], ["Zn", 0.525, 0.9621, 0.4602], ["O", 0.4857, 0.0499, 0.5199], ["Zn", 0.3664, 0.8452, 0.7988], ["O", 0.0907, 0.9176, 0.4005], ["Zn", 0.6282, 0.1825, 0.8213], ["O", 0.1797, 0.6764, 0.6975], ["Zn", 0.3899, 0.077, 0.2741], ["Ta", 0.6331, 0.8664, 0.7097], ["O", 0.5919, 0.6543, 0.5809], ["Zn", 0.6658, 0.911, 0.8378], ["O", 0.1753, 0.3482, 0.839], ["Zn", 0.6556, 0.2392, 0.4057], ["O", 0.0469, 0.3609, 0.4262], ["O", 0.6218, 0.5743, 0.4882], ["O", 0.5267, 0.1618, 0.6202], ["O", 0.4921, 0.4645, 0.7997], ["O", 0.7455, 0.0626, 0.6966], ["O", 0.7547, 0.4241, 0.2501], ["Ta", 0.4938, 0.4595, 0.3661], ["O", 0.9768, 0.9899, 0.2374], ["O", 0.3844, 0.5197, 0.4042], ["Zn", 0.0669, 0.0873, 0.7221], ["O", 0.6662, 0.3658, 0.853], ["O", 0.4018, 0.8848, 0.3042], ["O", 0.8897, 0.2334, 0.255], ["Zn", 0.3367, 0.0773, 0.778], ["O", 0.2439, 0.1687, 0.755], ["Zn", 0.3623, 0.0375, 0.6538], ["Zn", 0.9031, 0.5955, 0.2842], ["O", 0.3332, 0.2845, 0.3509], ["Zn", 0.6256, 0.7274, 0.4418], ["Zn", 0.4852, 0.6491, 0.9169], ["O", 0.3803, 0.7724, 0.573], ["Zn", 0.2844, 0.3408, 0.7835], ["Ta", 0.473, 0.4806, 0.5522], ["Zn", 0.8362, 0.7811, 0.7766], ["O", 0.6663, 0.7106, 0.7293], ["O", 0.2886, 0.9427, 0.2175], ["O", 0.217, 0.0267, 0.3116], ["O", 0.4111, 0.2493, 0.2377], ["Zn", 0.8734, 0.4734, 0.8216], ["O", 0.9759, 0.8787, 0.7262], ["O", 0.0604, 0.1631, 0.6509], ["O", 0.5879, 0.1459, 0.2896], ["Zn", 0.9854, 0.4999, 0.4007], ["Ta", 0.7841, 0.2886, 0.2908], ["O", 0.9594, 0.1314, 0.7727], ["O", 0.1818, 0.1741, 0.4375], ["Zn", 0.1748, 0.5326, 0.7468], ["O", 0.7809, 0.3558, 0.6449], ["Zn", 0.2087, 0.7526, 0.3135], ["O", 0.7621, 0.1197, 0.842], ["O", 0.59, 0.5603, 0.9045], ["O", 0.3311, 0.493, 0.5071], ["Zn", 0.7924, 0.9863, 0.511], ["O", 0.0384, 0.2603, 0.5341], ["Zn", 0.5798, 0.4151, 0.2504], ["O", 0.3286, 0.3923, 0.5999], ["Ta", 0.9168, 0.3107, 0.4951], ["Zn", 0.9978, 0.655, 0.5137], ["Zn", 0.9171, 0.1779, 0.3949], ["Zn", 0.4013, 0.6962, 0.5081], ["Zn", 0.0992, 0.0023, 0.4947], ["O", 0.6799, 0.6631, 0.3853], ["O", 0.8159, 0.1243, 0.4607], ["Zn", 0.1478, 0.201, 0.5832], ["Ta", 0.9633, 0.1933, 0.8405], ["O", 0.7215, 0.2876, 0.7529], ["Zn", 0.8634, 0.0621, 0.6354], ["Zn", 0.2895, 0.6871, 0.638], ["O", 0.2903, 0.5808, 0.911], ["Zn", 0.4201, 0.167, 0.5519], ["O", 0.0246, 0.3849, 0.7072], ["Zn", 0.0481, 0.8883, 0.2739], ["O", 0.761, 0.8571, 0.6508], ["Zn", 0.7491, 0.4219, 0.5805], ["O", 0.5554, 0.3673, 0.5545], ["O", 0.1792, 0.9062, 0.6487], ["O", 0.481, 0.7951, 0.6666], ["O", 0.1438, 0.8473, 0.5026], ["Zn", 0.6988, 0.7512, 0.3165], ["O", 0.8046, 0.3674, 0.4471], ["Zn", 0.5838, 0.8235, 0.5978], ["Ta", 0.1009, 0.7984, 0.7064], ["O", 0.2544, 0.6398, 0.8089], ["O", 0.557, 0.8425, 0.8988], ["Ta", 0.6248, 0.2787, 0.6919], ["Zn", 0.8902, 0.0678, 0.2793], ["Zn", 0.7314, 0.503, 0.454], ["Ta", 0.5723, 0.9688, 0.3387], ["O", 0.7856, 0.2866, 0.5446], ["Zn", 0.1631, 0.7961, 0.4315], ["O", 0.17, 0.6672, 0.3773], ["Zn", 0.1735, 0.3723, 0.6659], ["O", 0.9318, 0.6398, 0.4352], ["O", 0.0063, 0.3271, 0.9052], ["O", 0.896, 0.8936, 0.5036], ["O", 0.7656, 0.1688, 0.3526], ["Zn", 0.9772, 0.4918, 0.6605], ["O", 0.532, 0.814, 0.3798], ["Zn", 0.5028, 0.52, 0.7245], ["O", 0.9717, 0.0566, 0.8775], ["O", 0.5788, 0.416, 0.693], ["Zn", 0.2218, 0.3661, 0.447], ["O", 0.088, 0.734, 0.2604], ["O", 0.7022, 0.9241, 0.3007], ["O", 0.896, 0.4495, 0.3332], ["Zn", 0.6334, 0.1131, 0.5732], ["Ta", 0.1536, 0.5098, 0.8628], ["Ta", 0.643, 0.5224, 0.8427], ["O", 0.8778, 0.75, 0.3119], ["O", 0.3074, 0.4656, 0.7225], ["O", 0.0491, 0.5109, 0.508], ["O", 0.7315, 0.0118, 0.5786], ["Ta", 0.1631, 0.0998, 0.3697], ["O", 0.555, 0.5335, 0.2995], ["Zn", 0.3413, 0.6754, 0.4005], ["O", 0.2345, 0.125, 0.5442], ["O", 0.8212, 0.6105, 0.8058], ["O", 0.9788, 0.3857, 0.8101], ["O", 0.0237, 0.7982, 0.9031], ["O", 0.0027, 0.1037, 0.347], ["Zn", 0.8694, 0.2344, 0.7397], ["O", 0.4607, 0.1102, 0.7154], ["O", 0.9215, 0.6384, 0.6837], ["O", 0.3306, 0.7811, 0.4603], ["Zn", 0.3095, 0.8727, 0.5327], ["O", 0.2074, 0.8656, 0.766], ["O", 0.4409, 0.0331, 0.8246], ["H", 0.2109, 0.8458, 0.2284], ["H", 0.3322, 0.2587, 0.2482], ["H", 0.0171, 0.0375, 0.2059], ["H", 0.3452, 0.928, 0.1929], ["H", 0.9301, 0.3327, 0.921], ["H", 0.4987, 0.8813, 0.908], ["H", 0.1101, 0.875, 0.9158], ["H", 0.0317, 0.6708, 0.8902]]}, "structure_after_r2scan": {"lattice_angstrom": [[10.97, 0.0, 0.0], [-5.485, 9.5, 0.0], [0.0, 0.0, 26.374]], "sites_fractional": [["W", 0.1328, 0.6308, 0.0699], ["S", 0.801, 0.3004, 0.0112], ["S", 0.8002, 0.298, 0.1304], ["W", 0.3012, 0.966, 0.0696], ["S", 0.9653, 0.6304, 0.011], ["S", 0.9682, 0.633, 0.1303], ["W", 0.1337, 0.1325, 0.07], ["S", 0.801, 0.7991, 0.0105], ["S", 0.8016, 0.7994, 0.1301], ["W", 0.2989, 0.4648, 0.0701], ["S", 0.9666, 0.1324, 0.0107], ["S", 0.9671, 0.1324, 0.1297], ["W", 0.468, 0.8001, 0.0696], ["S", 0.1317, 0.4638, 0.0109], ["S", 0.1336, 0.4655, 0.1301], ["W", 0.467, 0.2996, 0.0704], ["S", 0.1339, 0.966, 0.0106], ["S", 0.135, 0.9657, 0.1292], ["W", 0.6353, 0.6325, 0.0707], ["S", 0.3005, 0.2991, 0.0103], ["S", 0.2993, 0.2991, 0.1296], ["W", 0.8007, 0.9656, 0.0704], ["S", 0.4685, 0.6322, 0.0118], ["S", 0.4669, 0.6328, 0.1294], ["W", 0.6344, 0.1329, 0.0702], ["S", 0.2999, 0.7983, 0.0099], ["S", 0.3002, 0.7972, 0.128], ["W", 0.8005, 0.4656, 0.0714], ["S", 0.4681, 0.1338, 0.0104], ["S", 0.4677, 0.1331, 0.129], ["W", 0.9674, 0.7988, 0.0702], ["S", 0.6351, 0.4655, 0.0115], ["S", 0.6327, 0.4656, 0.131], ["W", 0.967, 0.2989, 0.0707], ["S", 0.6356, 0.9675, 0.0106], ["S", 0.6334, 0.9657, 0.1299], ["O", 0.8596, 0.6107, 0.5615], ["O", 0.6053, 0.8462, 0.4864], ["Zn", 0.9165, 0.7615, 0.3852], ["Zn", 0.1794, 0.4679, 0.5526], ["O", 0.1414, 0.5007, 0.6189], ["Zn", 0.8991, 0.8538, 0.8818], ["O", 0.5519, 0.8654, 0.7733], ["Zn", 0.8048, 0.719, 0.672], ["O", 0.6087, 0.3936, 0.3928], ["O", 0.0101, 0.5671, 0.879], ["O", 0.7357, 0.7739, 0.8392], ["Zn", 0.7796, 0.7159, 0.536], ["O", 0.5372, 0.0595, 0.3952], ["Zn", 0.536, 0.9726, 0.4588], ["O", 0.493, 0.0519, 0.52], ["Zn", 0.3612, 0.8417, 0.7978], ["O", 0.1065, 0.9339, 0.4041], ["Zn", 0.6232, 0.1805, 0.8231], ["O", 0.1782, 0.6767, 0.6966], ["Zn", 0.4109, 0.1022, 0.274], ["Ta", 0.6316, 0.8675, 0.7096], ["O", 0.5981, 0.6548, 0.58], ["Zn", 0.6584, 0.9048, 0.838], ["O", 0.1666, 0.3428, 0.8403], ["Zn", 0.6702, 0.2517, 0.4022], ["O", 0.0586, 0.3725, 0.4239], ["O", 0.6263, 0.5775, 0.4853], ["O", 0.5285, 0.1632, 0.6197], ["O", 0.487, 0.4645, 0.8003], ["O", 0.7446, 0.0636, 0.6969], ["O", 0.7753, 0.4397, 0.2475], ["Ta", 0.5112, 0.4726, 0.361], ["O", 0.013, 0.0187, 0.2378], ["O", 0.4028, 0.5377, 0.3976], ["Zn", 0.0656, 0.0859, 0.7228], ["O", 0.6606, 0.3644, 0.8527], ["O", 0.4265, 0.8917, 0.3013], ["O", 0.9127, 0.2508, 0.2544], ["Zn", 0.3347, 0.0767, 0.7776], ["O", 0.2414, 0.1695, 0.7566], ["Zn", 0.3633, 0.0372, 0.6533], ["Zn", 0.9256, 0.612, 0.2818], ["O", 0.3553, 0.2992, 0.3428], ["Zn", 0.6352, 0.736, 0.4388], ["Zn", 0.4735, 0.6394, 0.916], ["O", 0.385, 0.7649, 0.572], ["Zn", 0.2797, 0.3416, 0.7849], ["Ta", 0.4807, 0.4857, 0.5478], ["Zn", 0.8331, 0.7792, 0.7768], ["O", 0.6634, 0.7102, 0.7293], ["O", 0.3261, 0.9596, 0.2172], ["O", 0.2427, 0.0296, 0.3156], ["O", 0.4221, 0.2688, 0.2385], ["Zn", 0.8626, 0.4648, 0.8163], ["O", 0.9734, 0.8768, 0.7263], ["O", 0.0627, 0.1635, 0.6508], ["O", 0.6069, 0.1601, 0.2874], ["Zn", 0.0006, 0.512, 0.3991], ["Ta", 0.8034, 0.304, 0.2887], ["O", 0.9548, 0.1275, 0.7727], ["O", 0.2294, 0.2135, 0.4319], ["Zn", 0.172, 0.5342, 0.7465], ["O", 0.7799, 0.3539, 0.644], ["Zn", 0.2295, 0.7841, 0.3131], ["O", 0.7558, 0.1145, 0.8422], ["O", 0.5838, 0.5559, 0.9058], ["O", 0.3407, 0.5019, 0.5032], ["Zn", 0.7979, 0.9931, 0.5109], ["O", 0.0439, 0.2623, 0.5341], ["Zn", 0.6005, 0.4305, 0.2447], ["O", 0.3315, 0.3967, 0.5942], ["Ta", 0.927, 0.3157, 0.4941], ["Zn", 0.0004, 0.6471, 0.5133], ["Zn", 0.9337, 0.189, 0.393], ["Zn", 0.4114, 0.7037, 0.5044], ["Zn", 0.0912, 0.9774, 0.5073], ["O", 0.7008, 0.677, 0.3837], ["O", 0.8331, 0.1314, 0.4587], ["Zn", 0.1535, 0.2064, 0.5831], ["Ta", 0.9566, 0.1861, 0.8409], ["O", 0.7202, 0.2915, 0.7531], ["Zn", 0.865, 0.0621, 0.6365], ["Zn", 0.2911, 0.6843, 0.6378], ["O", 0.2788, 0.5751, 0.9121], ["Zn", 0.4235, 0.1675, 0.5504], ["O", 0.0212, 0.3855, 0.7071], ["Zn", 0.0691, 0.9059, 0.2747], ["O", 0.7592, 0.8562, 0.6511], ["Zn", 0.7485, 0.4195, 0.5792], ["O", 0.5571, 0.3669, 0.551], ["O", 0.1783, 0.9087, 0.648], ["O", 0.4806, 0.8013, 0.6661], ["O", 0.1503, 0.8384, 0.506], ["Zn", 0.7193, 0.7635, 0.3146], ["O", 0.8151, 0.3751, 0.4464], ["Zn", 0.5874, 0.8238, 0.5977], ["Ta", 0.0989, 0.799, 0.7051], ["O", 0.2478, 0.6364, 0.8095], ["O", 0.5461, 0.8339, 0.8986], ["Ta", 0.6251, 0.283, 0.6915], ["Zn", 0.9146, 0.0861, 0.2787], ["Zn", 0.7418, 0.5118, 0.4506], ["Ta", 0.5935, 0.9815, 0.337], ["O", 0.7931, 0.2894, 0.543], ["Zn", 0.1746, 0.8049, 0.4323], ["O", 0.1844, 0.6844, 0.3746], ["Zn", 0.1663, 0.3694, 0.6668], ["O", 0.9463, 0.6487, 0.4343], ["O", 0.9919, 0.3198, 0.9047], ["O", 0.8949, 0.8914, 0.5047], ["O", 0.7835, 0.1839, 0.3509], ["Zn", 0.9763, 0.4921, 0.6594], ["O", 0.5545, 0.8285, 0.3789], ["Zn", 0.4989, 0.5188, 0.7252], ["O", 0.9649, 0.0475, 0.8766], ["O", 0.5827, 0.4234, 0.6918], ["Zn", 0.2405, 0.3923, 0.4406], ["O", 0.1096, 0.7552, 0.2576], ["O", 0.7276, 0.9403, 0.3001], ["O", 0.9119, 0.4642, 0.3316], ["Zn", 0.6411, 0.1187, 0.5743], ["Ta", 0.144, 0.5051, 0.8629], ["Ta", 0.6384, 0.5223, 0.8433], ["O", 0.8998, 0.7655, 0.3111], ["O", 0.3037, 0.4648, 0.7225], ["O", 0.0638, 0.5141, 0.5062], ["O", 0.7354, 0.0135, 0.5788], ["Ta", 0.186, 0.1146, 0.371], ["O", 0.5792, 0.5511, 0.2956], ["Zn", 0.3577, 0.6938, 0.3953], ["O", 0.2341, 0.1172, 0.547], ["O", 0.8157, 0.6073, 0.8047], ["O", 0.9727, 0.38, 0.8088], ["O", 0.0115, 0.7885, 0.908], ["O", 0.0263, 0.1183, 0.3474], ["Zn", 0.8679, 0.2357, 0.7411], ["O", 0.4595, 0.1166, 0.7148], ["O", 0.9198, 0.6373, 0.6829], ["O", 0.3438, 0.7922, 0.4573], ["Zn", 0.3213, 0.8743, 0.534], ["O", 0.2061, 0.8654, 0.7646], ["O", 0.4367, 0.0298, 0.8246], ["H", 0.238, 0.8685, 0.2275], ["H", 0.359, 0.2873, 0.2584], ["H", 0.0781, 0.0841, 0.2135], ["H", 0.3937, 0.9304, 0.2096], ["H", 0.912, 0.3273, 0.9157], ["H", 0.4828, 0.8686, 0.9059], ["H", 0.1037, 0.8678, 0.9143], ["H", 0.0181, 0.6588, 0.8914]]}, "definitions": "The barrier for holes is the channel's valence edge less the insulator's, and that for electrons is the insulator's conduction edge less the channel's. By our own rule, the glass's valence edge passes over one filled level for every 20 anions, which in oxides usually puts it 0.2 to 0.7 eV under the highest, and with nitrogen can put it further. Its conduction edge passes over up to as many empty levels that are spread over fewer than ten atoms.", "run_times": ["r²SCAN and HSE06 on the channel in our DFT code, 2 runs (3 to 12 atoms): 22 to 28 s each on 16 vCPUs (AMD EPYC, Intel Xeon).", "melt, quench and vibrations of the glass with PET-MAD, 6 runs (115 atoms): 2,824 to 3,117 s each on 4 vCPUs (AMD EPYC).", "r²SCAN relaxation of the glass in our DFT code, 6 runs (115 atoms): 147 to 1,244 s each on 16 vCPUs (AMD EPYC, Intel Xeon).", "levels of the glass in our DFT code, once with HSE06 and twice with dielectric-dependent PBE0, 6 runs (115 atoms): 307 to 850 s each on 16 vCPUs (AMD EPYC, Intel Xeon).", "melt and quench of the film with PET-MAD, 16 runs (150 atoms): 2,291 to 3,642 s each on 4 vCPUs (AMD EPYC).", "relaxation of the sheet on the film with PET-MAD and D3, 16 runs (186 atoms): 314 to 884 s each on 4 vCPUs (AMD EPYC, Intel Xeon).", "r²SCAN+rVV10 relaxation of the stack in our DFT code, 16 runs (186 atoms): 72 to 226 s each on 16 vCPUs (AMD EPYC, Intel Xeon)."]}